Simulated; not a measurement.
{"formula": "C22H16F6N4O8S2U", "space_group": "P-1", "property": "refractive index and optical absorption", "method": {"name": "r²SCAN+rVV10 by independent particles, moved to HSE06's gap, without excitons, local fields, phonons or spin–orbit coupling", "program": "dft", "known_error": "In our tests on three crystals of molecules or rare-gas atoms the refractive index was 6 to 9% too high, partly because their relaxed cells are denser than the measured ones."}, "notes": ["The onsets rest on HSE06's gap, which is too narrow in such crystals, and leave out excitons, which lower a real edge and so take back much of that error, or reverse it. In our two tests, that gap lay 0.3 and 0.4 eV above the measured edge of absorption.", "Coordinates of k are in the reciprocal axes of the conventional cell.", "The remaining notes are on the crystal's structure and ground state.", "In a crystal of molecules, the gap in r²SCAN+rVV10 was typically 35 to 45% narrower than by G₀W₀ in our tests.", "With spin–orbit coupling a gap in r²SCAN+rVV10 is usually too narrow, so it needn't be nearer the real one than the gap without."], "caution": "Some of these results are doubtful; see the notes after them.", "values": {"refractive_index_at_long_wavelengths": 1.75, "electronic_permittivity": 3.08, "refractive_index_at_589_nm": 1.8, "refractive_index_at_589_nm_by_polarisation": {"at 40° from b": 1.58, "at 31° from c": 1.83, "at 32° from a": 1.97}, "birefringence_at_long_wavelengths": 0.334, "birefringence_at_589_nm": 0.39, "abbe_number": 21, "onset_of_direct_absorption_at_1_per_μm_eV": 3.31, "onset_above_band_gap_eV": 0.09, "onset_of_direct_absorption_at_10_per_μm_eV": 4.48, "direct_absorption_at_589_nm_per_μm": 0, "efficiency_of_an_ideal_solar_cell_0.5_μm_thick_by_direct_absorption_percent": 1.4}, "structure": {"cell": {"a": 5.944, "b": 9.673, "c": 11.379, "alpha": 101.45, "beta": 93.16, "gamma": 101.38}, "sites": [["N", "2i", 0.1207, 0.9003, 0.1843], ["N", "2i", 0.2727, 0.2266, 0.9507], ["H", "2i", 0.0622, 0.3323, 0.6401], ["H", "2i", 0.1789, 0.6004, 0.9634], ["H", "2i", 0.2342, 0.5206, 0.1598], ["H", "2i", 0.3169, 0.784, 0.4715], ["H", "2i", 0.3872, 0.3894, 0.7192], ["H", "2i", 0.4417, 0.0364, 0.2024], ["H", "2i", 0.4172, 0.0307, 0.6141], ["H", "2i", 0.5049, 0.7566, 0.8992], ["U", "1a", 0, 0, 0], ["C", "2i", 0.0185, 0.2028, 0.7741], ["C", "2i", 0.0491, 0.753, 0.3293], ["C", "2i", 0.2425, 0.2658, 0.8445], ["C", "2i", 0.2471, 0.3436, 0.3925], ["C", "2i", 0.2642, 0.8163, 0.3903], ["C", "2i", 0.3316, 0.9572, 0.2409], ["C", "2i", 0.34, 0.6345, 0.0206], ["C", "2i", 0.3719, 0.5913, 0.1282], ["C", "2i", 0.4101, 0.9191, 0.3443], ["C", "2i", 0.4161, 0.3586, 0.804], ["C", "2i", 0.4768, 0.2762, 0.0159], ["O", "2i", 0.0614, 0.6108, 0.7596], ["O", "2i", 0.135, 0.1905, 0.1799], ["O", "2i", 0.1576, 0.8295, 0.6768], ["O", "2i", 0.2586, 0.945, 0.9631], ["S", "2i", 0.0083, 0.2655, 0.272], ["F", "2i", 0.1858, 0.4427, 0.4771], ["F", "2i", 0.3038, 0.2415, 0.4452], ["F", "2i", 0.4337, 0.4071, 0.3478]], "relaxed_in": "r²SCAN+rVV10", "starting_structure": "a measured one from the Crystallography Open Database"}, "ground_state": {"method": "r²SCAN+rVV10", "program": "dft", "energy_above_hull_meV_per_atom": 299, "magnetic_order": "none"}, "notes_on_the_results": {"notes": ["Every transition is moved up by 1.19 eV, which makes the least direct gap 3.23 eV, as in HSE06. That is also its band gap.", "The transition across r²SCAN+rVV10's least direct gap, at the zone-boundary point k = (0, 0, 0.5), is forbidden or nearly so: its Kane energy 2|p|²/m is under 0.01 eV. The first transition at that point whose mean Kane energy is 1 eV or more lies 1.30 eV higher.", "Some polarisation reaches 1 per μm at 3.27 eV, and each has done so by 4.06 eV. But they don't all reach it at once until 4.52 eV.", "Up to 10 eV, the mean ε₂, smoothed by 0.1 eV, has 5 peaks, of which the lowest in energy and the most prominent are 3.7 at 4.6 eV, 1.9 at 6.2 eV, 2.8 at 7.0 eV and 1.2 at 8.2 eV.", "Local fields, which are strong in a molecule or a molecular ion, would lower the index most along its bonds, and can halve the birefringence, though they hardly changed a carbonate's. With an empty 5f shell, the real absorption can begin far under HSE06's gap. UO₃'s begins about 1 eV under it (Wei et al., Chem. Sci. 16, 6744, 2025), and uranyl salts absorb from 2.5 eV (Skrodzki et al., Sci. Rep. 8, 11629, 2018), though our HSE06 gives UO₂F₂ a gap of 5.0 eV. If p, d or f levels of uranium form a band edge, spin–orbit coupling mixes them, which can brighten a weak or forbidden transition, though not one that parity forbids, and can shrink the spread between polarisations. r²SCAN+rVV10 misplaces the f levels of uranium, so the transitions from or to them are unreliable.", "Spin–orbit coupling, which is left out, narrows the least direct gap by 0.19 eV, and may move the onsets by as much.", "A uranyl group also absorbs light from about 2.5 eV (Skrodzki et al., 2018, Sci. Rep. 8, 11629), by an excitation within the group, which a band gap leaves out."]}, "run_times": {"this_property": ["HSE06 single point with band energies (59 atoms, 16 k-points, bands at 4 k-points): 5.6 min on 32 vCPUs (Intel Xeon).", "r²SCAN+rVV10 single point with independent-particle optics (59 atoms, 30 k-points, 280 bands, k·p interpolation between the k-points): 88 s on 16 vCPUs (Intel Xeon).", "r²SCAN+rVV10 single point with independent-particle optics (59 atoms, 30 k-points, 1 k-point for the optics, 90 empty bands): 80 s on 16 vCPUs (Intel Xeon).", "Together these used 3.7 vCPU-hours."]}}